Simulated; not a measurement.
{"formula": "SrFe3Ge2", "space_group": "P6_3/mmc", "property": "altermagnetism and spin splitting", "method": {"name": "r²SCAN", "program": "dft", "known_error": "Its classing of a given order agreed with a second analysis for all 137 antiferromagnets in our tests, and r²SCAN overstated the largest splitting by 40% in the one metal that we set against photoemission (Yang et al., arXiv:2405.12575)."}, "notes": ["In the calculated order, spins are parallel out to 5.07 Å, and opposed in all of the Fe2–Fe2 pairs at 5.50 Å and in none of the Fe1–Fe2 pairs at 6.29 Å. An element's sites are numbered as they come in the structure. The real crystal's pattern can be another.", "The remaining notes are on the crystal's structure and ground state.", "r²SCAN puts the magnetic metals Cr, Fe and Co too low in energy beside many of their compounds, so one that has been made can seem unstable, most of all where that element is among its competing phases.", "r²SCAN can give a metal moments that are too large, or that the real one lacks, and can choose the wrong order."], "caution": "The crystal's structure or ground state is in some doubt; see the notes after the results.", "values": {"is_altermagnet": true, "largest_spin_moment_within_a_sphere_μB": 2.85, "wave_type": "g", "mean_splitting_in_the_top_1_eV_of_filled_states_eV": 0.011, "mean_splitting_in_the_bottom_1_eV_of_empty_states_eV": 0.042, "largest_splitting_in_those_filled_states_eV": 0.367, "largest_spin_polarisation_of_a_current_percent": 0, "is_clearly_below_other_sorts_of_order": false, "best_other_order_less_best_altermagnet_meV_per_magnetic_atom": 0.5}, "structure": {"cell": {"a": 4.072, "c": 14.808}, "sites": [["Sr", "2b", 0, 0, 0.25], ["Fe", "2a", 0, 0, 0], ["Fe", "4f", "1/3", "2/3", 0.0641], ["Ge", "4f", "1/3", "2/3", 0.6007]], "relaxed_in": "r²SCAN", "starting_structure": "a calculated one from the Alexandria database"}, "ground_state": {"method": "r²SCAN", "program": "dft", "energy_above_hull_meV_per_atom": 61, "magnetic_order": "antiferromagnetic", "kind_of_order_is_decided_in_this_method": false}, "notes_on_the_results": {"notes": ["It is an altermagnet, of g-wave type. No translation or inversion takes one spin's atoms to the other's, but a sixfold screw rotation does. So the two spins' bands are split, with a sign that changes across four surfaces through Γ. Of the orders that were searched, the best that isn't an altermagnet lies within 4 meV per Fe of it, which is too close to rank. An order that alternates from cell to cell is no altermagnet. For each of the 3 distinct ways to double the cell, the one that is most like this order was also run, with no atom moved from this order's own relaxed structure. The lowest of those, which alternates across the (001) planes, lies within 4 meV per Fe of it, which is too close to rank. The energy that is given for the best other order counts the lowest of the doubled cells too.", "The splittings leave out spin–orbit coupling, and are between each band and the same band of the other spin at its k-point. A mean splitting is over a mesh of 1,009 k-points that is skewed to keep off the planes where symmetry allows no splitting. The largest splitting found in the top 1 eV of the filled states is 0.37 eV, between 0.00 and +0.36 eV from the Fermi level, at a point near k = (0.44, 0, 0.3). Bands are paired in order of energy, which understates a splitting where they cross. By its symmetry, a current is unpolarised in every direction. Here k is in the reciprocal axes of the conventional cell.", "The remaining notes are on the crystal's structure and ground state.", "The magnetic order is undecided, since the lowest states are too close to rank with confidence."]}, "run_times": {"this_property": ["r²SCAN single point with band energies (12 atoms, 576 k-points, bands at 504 k-points, spin-polarised): 45 s on 16 vCPUs (AMD EPYC).", "r²SCAN single point, 4 runs (spin-polarised): from 11 s (12 atoms, 400 k-points) to 57 s (24 atoms, 200 k-points) on 16 vCPUs (AMD EPYC), summing to 2.4 min.", "Together these used 50 vCPU-minutes."]}}